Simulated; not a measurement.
{"formula": "Ca3Ga2P4", "space_group": "C2/c", "property": "point defect", "of": {"defect": "Ga on P's site", "site": ["P", "8f", 0.1141, 0.3279, 0.4785]}, "method": {"name": "HSE06 supercell at one k-point, with the atoms held where r²SCAN left them after a search in PBEsol, and corrected for its size", "program": "VASP 6.6.1, with our DFT code for the band gap and the permittivities, and pydefect 0.10.1 for the correction", "known_error": "This sort of defect wasn't checked systematically, but donors' levels deeper than 0.1 eV were 0.3 eV from measured ones on average, and anion vacancies' 0.5 eV."}, "notes": ["Only the nearest neighbours are listed, so longer bonds may be left out.", "The remaining notes are on the crystal's structure and ground state.", "The gap in r²SCAN is typically 20 to 30% too narrow, by our tests."], "caution": "Some of these results are doubtful; see the notes after them.", "structure": {"cell": {"a": 12.619, "b": 9.851, "c": 6.454, "beta": 91.02}, "sites": [["Ca", "4e", 0, 0.1004, 0.25], ["Ca", "8f", 0.1215, 0.3728, 0.9759], ["Ga", "8f", 0.2026, 0.1213, 0.5918], ["P", "8f", 0.1141, 0.3279, 0.4785], ["P", "8f", 0.1539, 0.088, 0.9382]], "relaxed_in": "r²SCAN", "starting_structure": "a calculated one from the Materials Project"}, "values": {"host_band_gap_eV": 1.69, "stable_charges": [2, 1, 0, -1, -2], "transition_levels": [{"charges": "+2/+1", "above_valence_band_eV": 0.1, "below_conduction_band_eV": 1.58}, {"charges": "+1/0", "above_valence_band_eV": 0.23, "below_conduction_band_eV": 1.45}, {"charges": "0/-1", "above_valence_band_eV": 0.56, "below_conduction_band_eV": 1.13}, {"charges": "-1/-2", "above_valence_band_eV": 1.18, "below_conduction_band_eV": 0.5}]}, "ground_state": {"method": "r²SCAN", "program": "our DFT code", "energy_above_hull_meV_per_atom": 0, "magnetic_order": "none"}, "notes_on_the_results": {"notes": ["Charges from +2 to −2 were calculated, in a supercell of 54 atoms whose images lie 9.9 Å apart. There, at one mean-value k-point, away from Γ, VASP relaxed 15 defect structures with PBEsol, and then, with r²SCAN, the best at each charge that the defect held. A relaxation stops, often at its first step in the second functional, once it is predicted to gain under 4 meV more in the first or 8 meV in the second, and that gain is counted. One that runs out of steps may have up to 50 meV left. The size correction (after Kumagai and Oba) uses a static permittivity of 15 to 24 by axis. Of two sites it is on the one that is lowest at a charge of −2, by 0.58 eV in PBEsol. Its other charges were started only there, and on another site its levels may differ.", "VASP then ran HSE06 on five of the defect's structures and on the perfect cell, with the atoms held. Those are the states that were stable in r²SCAN or might become so, and the hybrid hasn't tested any other charge. The valence-band top is the perfect cell's highest level, moved by r²SCAN's step from its k-point to the true top, and the gap of 1.7 eV is HSE06's by our DFT code.", "As the Fermi level rises through the gap, the defect's charge goes from +2 to +1, then 0, then −1, then −2. (+2/+1) lies 0.10 eV above the valence-band top and 1.58 eV below the conduction-band bottom. (+1/0) lies 0.23 eV above the valence-band top and 1.45 eV below the conduction-band bottom. (0/−1) lies 0.56 eV above the valence-band top and 1.13 eV below the conduction-band bottom. (−1/−2) lies 1.18 eV above the valence-band top and 0.50 eV below the conduction-band bottom.", "Counting from the valence-band top, the study from r²SCAN's energies, in the same gap, has (+2/+1) at 0.00 eV; (+1/0) at 0.21 eV; (0/−1) at 0.47 eV; (−1/−2) at 1.14 eV.", "At a charge of −2, it has 2 Ga at 2.45 Å and 5 Ca at 2.85 to 3.17 Å, where P had 2 Ga at 2.42 Å and 5 Ca at 2.95 to 3.28 Å. At a charge of −1, with one unpaired electron and 48% of the atoms' spin on one Ga, it has 2 Ga at 2.47 Å and 5 Ca at 2.91 to 3.33 Å, where P had 2 Ga at 2.42 Å and 5 Ca at 2.95 to 3.28 Å. At a charge of 0, it has 2 Ga at 2.46 to 2.51 Å and 4 Ca at 2.96 to 3.44 Å, where P had 2 Ga at 2.42 Å and 5 Ca at 2.95 to 3.28 Å (of which 1 Ca is now 3.64 Å away). At a charge of +1, with one unpaired electron and 37% of the atoms' spin on one Ga, it has 2 Ga at 2.52 to 2.63 Å and 4 Ca at 3.02 to 3.31 Å, where P had 2 Ga at 2.42 Å and 5 Ca at 2.95 to 3.28 Å (of which 1 Ca is now 3.92 Å away), and lies 0.4 Å off the site. At a charge of +2, it has 2 Ga at 2.55 to 2.68 Å and 4 Ca at 3.12 to 3.48 Å, where P had 2 Ga at 2.42 Å and 5 Ca at 2.95 to 3.28 Å (of which 1 Ca is now 4.19 Å away), and lies 0.6 Å off the site.", "That near the valence-band top, and at so high a charge, (+2/+1) may not lie in the gap at all, given the error of the correction for the cell's size.", "The charge +1 is stable by only 0.07 eV, which is within this method's error, so it may not be stable at all."]}, "run_times": {"this_property": ["Our DFT code, r²SCAN single point (18 atoms, 24 k-points): 9 s on 4 vCPUs (AMD EPYC).", "Our DFT code, HSE06 single point with band energies (18 atoms, 50 k-points, bands at 3 k-points): 3.1 min on 32 vCPUs (AMD EPYC).", "Our DFT code, r²SCAN single point with band energies (18 atoms, 50 k-points, bands at 4 k-points): 15 s on 4 vCPUs (AMD EPYC).", "Our DFT code, r²SCAN DFPT Γ-point phonons, permittivity and Born charges with their ground state (18 atoms, 72 k-points, further k-points of its own for the field's response): 3.2 min on 16 vCPUs (AMD EPYC).", "pydefect, finite-size charge corrections, 19 runs: 2 to 5 s each on 4 vCPUs, summing to 44 s.", "Its runs, timed or not, include those on the perfect crystal, and the semilocal search for the defect's structures."]}}